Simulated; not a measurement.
{"formula": "LaGaOSe2", "space_group": "Pca2_1", "property": "relaxed structure and formation energy", "method": {"name": "r²SCAN", "program": "dft", "known_error": "On compounds other than oxides and halides in our tests, it missed measured formation enthalpies by 0.06 eV per atom and volumes by 1.6% on average. Its competing phases and elements may have used one too. Put on one zero, their energies agreed within 0.13 meV per atom in nine of ten, but about one magnetic run in fifty ended in another state."}, "notes": ["A learned potential took the relaxation's first steps, and DFT finished it. No distortion of lower symmetry was looked for, except any that an order of spins or orbitals brings, so the crystal may be unstable against one.", "The hull is built from a list of measured and predicted phases of these elements, in the same method. Most of those were relaxed by a learned potential and then loosely by DFT, which in a few left the potential's cell as it was.", "A label such as Se1 counts that element's sites, in the structure's order.", "Our list of phases has no other structure of this formula, so none was compared.", "The gap in r²SCAN is typically 20 to 30% too narrow, by our tests."], "values": {"formation_energy_eV_per_atom": -2.061, "energy_above_hull_meV_per_atom": 0, "cohesive_energy_eV_per_atom": 4.99, "band_gap_eV": 2.07, "gap_is_direct": true, "least_direct_gap_eV": 2.07, "density_g_per_cm3": 5.76, "volume_Å3_per_atom": 22.05, "magnetic_order": "none", "dimensions_of_bonding": 3, "is_polar": true, "nearest_neighbours_Å": {"Ga–Se": 2.31, "La–O": 2.41}, "neighbours": {"La": "4 O (2 at 2.41 and 2 at 2.43 Å) and 4 Se (2 at 3.35, 1 at 3.37 and 1 at 3.39 Å) [2 more Se at 3.88 to 3.94 Å]", "Ga": "4 Se (1 at 2.31 and 3 at 2.44 Å) [GaSe₄, with angles of 97 to 140°]", "O": "4 La (2 at 2.41 and 2 at 2.43 Å)", "Se1": "1 Ga at 2.31 Å and 4 La (2 at 3.35, 1 at 3.37 and 1 at 3.39 Å)", "Se2": "3 Ga at 2.44 Å"}, "shortest_distances_of_other_pairs_Å": {"Ga–Ga": 3.63, "La–La": 3.8}, "lowest_mixture_of_other_formulas": [{"formula": "Ga2Se3", "space_group": "Cc", "share_of_atoms": 0.5, "formation_energy_eV_per_atom": -0.704, "structure_is_from": "the Materials Project"}, {"formula": "La2O2Se", "space_group": "P-3m1", "share_of_atoms": 0.5, "formation_energy_eV_per_atom": -3.395, "structure_is_from": "the Materials Project"}], "energy_above_that_mixture_meV_per_atom": -12}, "structure": {"cell": {"a": 6, "b": 12.294, "c": 5.978}, "sites": [["La", "4a", 0.0025, 0.0953, 0], ["Ga", "4a", 0.0787, 0.3985, 0.4099], ["O", "4a", 0.2507, 0.9986, 0.7469], ["Se", "4a", 0.0068, 0.7795, 1.0021], ["Se", "4a", 0.0279, 0.4155, 1.0062]], "relaxed_in": "r²SCAN", "before_relaxation": {"source": "a calculated one from the Materials Project", "space_group": "Pca2_1", "cell": {"a": 6.011, "b": 12.448, "c": 5.991}, "sites": [["La", "4a", 0.0027, 0.0942, 0], ["Ga", "4a", 0.0771, 0.398, 0.4017], ["O", "4a", 0.2496, 0.9987, 0.7465], ["Se", "4a", 0.0063, 0.7806, 0.9968], ["Se", "4a", 0.0236, 0.4145, 0.9938]]}}, "notes_on_the_results": {"notes": ["Through its 4 O and 4 Se, La shares faces with 4 La, edges with 4 La, and corners with 4 La and 4 Ga. Through its 4 Se, Ga shares corners with 4 La and 6 Ga (Ga–Se–Ga 96 to 110°).", "The formation energy is relative to double hcp La, α-Ga, O₂ molecules and trigonal Se.", "The relaxed crystal is itself among the listed phases, one from the Materials Project, and the Materials Project or the COD lists a sample in its space group.", "No moments survive from a start with parallel spins.", "The band gap is direct, at Γ."]}, "run_times": {"relaxation_and_ground_state": ["r²SCAN single point, 2 runs (20 atoms): 63 s (24 k-points, spin-polarised) and 69 s (100 k-points) on 4 vCPUs (Intel Xeon).", "r²SCAN relaxation (20 atoms, 24 k-points, 6 steps): 25 s on 16 vCPUs (Intel Xeon).", "r²SCAN single point with band energies (20 atoms, 24 k-points, bands at 56 k-points): 26 s on 16 vCPUs (AMD EPYC).", "r²SCAN single point with band energies (20 atoms, 24 k-points, bands at 4 k-points): 44 s on 4 vCPUs (Intel Xeon).", "Together these used 25 vCPU-minutes."]}}